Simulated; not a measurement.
{"formula": "ScOBr", "space_group": "Pmmn", "property": "relaxed structure and formation energy", "method": {"name": "r²SCAN+rVV10", "program": "dft", "known_error": "On layered crystals in our tests, it missed measured formation enthalpies by 0.08 eV per atom and volumes by 1.9% on average. Its competing phases and elements may have used any of our builds. Put on one zero, their energies agreed within 0.13 meV per atom in nine of ten, but about one magnetic run in fifty ended in another state."}, "notes": ["The hull is built from a list of measured and predicted phases of these elements, in the same method. Most of those were relaxed by a learned potential and then loosely by DFT, which in a few left the potential's cell as it was.", "In our tests the cohesive energies of 22 transition metals missed by 0.4 eV per atom on average, and a compound carries its elements' errors in proportion.", "The formation energy is relative to hcp Sc (ferromagnetic in r²SCAN+rVV10, unlike the real metal; the moments lower that metal by about 40 meV per Sc atom), O₂ molecules and solid Br₂.", "The gap in r²SCAN+rVV10 is typically 20 to 30% too narrow, by our tests."], "caution": "Some of these results are doubtful; see the notes after them.", "structure": {"origin_choice": 2, "cell": {"a": 3.547, "b": 3.936, "c": 8.656}, "sites": [["Sc", "2a", 0.25, 0.25, 0.1066], ["O", "2b", 0.25, 0.75, 0.0319], ["Br", "2b", 0.25, 0.75, 0.6654]], "relaxed_in": "r²SCAN+rVV10", "before_relaxation": {"source": "a calculated one from the Alexandria database", "space_group": "P-1", "cell": {"a": 3.977, "b": 7.154, "c": 9.491, "alpha": 86.32, "beta": 86.11, "gamma": 89.99}, "sites": [["Sc", "2i", 0.2329, 0.1164, 0.0983], ["Sc", "2i", 0.2365, 0.6162, 0.0988], ["O", "2i", 0.2522, 0.3777, 0.9713], ["O", "2i", 0.2563, 0.8773, 0.9712], ["Br", "2i", 0.1625, 0.8487, 0.3082], ["Br", "2i", 0.2576, 0.3479, 0.309]]}}, "values": {"formation_energy_eV_per_atom": -3.077, "energy_above_hull_meV_per_atom": 0, "cohesive_energy_eV_per_atom": 5.93, "band_gap_eV": 3.76, "gap_is_direct": false, "least_direct_gap_eV": 3.84, "density_g_per_cm3": 3.87, "volume_Å3_per_atom": 20.14, "magnetic_order": "none", "dimensions_of_bonding": 2, "is_polar": false, "nearest_neighbours_Å": {"Sc–O": 2.07, "Sc–Br": 2.65}, "neighbours": {"Sc": "4 O (2 at 2.07 and 2 at 2.14 Å) and 2 Br at 2.65 Å", "O": "4 Sc (2 at 2.07 and 2 at 2.14 Å)", "Br": "2 Sc at 2.65 Å (84° apart)"}, "shortest_distances_of_other_pairs_Å": {"Sc–Sc": 3.23}, "lowest_mixture_of_other_formulas": [{"formula": "Sc2O3", "space_group": "Ia-3", "share_of_atoms": 0.556, "formation_energy_eV_per_atom": -3.914, "structure_is_from": "the Materials Project"}, {"formula": "ScBr3", "space_group": "R-3", "share_of_atoms": 0.444, "formation_energy_eV_per_atom": -1.954, "structure_is_by_analogy": true}], "energy_above_that_mixture_meV_per_atom": -35}, "measured": ["Measured at an unlisted temperature: a = 3.551 Å, b = 3.954 Å and c = 8.700 Å (Jongen and Meyer, Acta Crystallographica E, 2005; COD 2206575). The relaxed volume is 1.1% smaller. In the measured cell, the relaxed fractional coordinates put every atom within 0.02 Å of its measured place.", "Measured: volume 20.36 Å³/atom (293 K, diffraction)."], "notes_on_the_results": {"notes": ["DFT reaches this structure both by itself and after a learned potential has taken the relaxation's first steps. No distortion of lower symmetry was looked for, except any that an order of spins or orbitals brings, so the crystal may be unstable against one.", "The crystal's relaxation began in space group P-1 with 12 atoms in the primitive cell, and ended within 0.03 Å of the higher symmetry of space group Pmmn.", "Through its 4 O and 2 Br, Sc shares edges with 6 Sc, and corners with 2 Sc (Sc–O–Sc 144°).", "The strongest bonds, judged by their lengths, form layers, and the shortest contact between those is Br–Br at 3.90 Å.", "Learned potentials relaxed some other structures of this formula and put them higher, and DFT didn't calculate them, so one may still be lower.", "No moments survive from a start with parallel spins.", "The band gap is indirect, from a point near k = (0.41, 0, 0) to Γ. The least direct gap lies at Γ. Here k is in the reciprocal axes of the conventional cell."]}, "run_times": {"relaxation_and_ground_state": ["The learned potential PET-MAD, first guess at the structure, which DFT may not use (12 atoms): 20 s on 4 vCPUs (Intel Xeon).", "r²SCAN+rVV10 single point, 2 runs (12 atoms, spin-polarised): 9 s (40 k-points) and 9 s (36 k-points) on 16 vCPUs (Intel Xeon).", "r²SCAN+rVV10 single point (6 atoms, 80 k-points, spin-polarised): 11 s on 4 vCPUs (Intel Xeon).", "r²SCAN+rVV10 relaxation, 5 runs: from 6 s (12 atoms, 30 k-points, 4 steps) to 27 s (12 atoms, 40 k-points, 8 steps) on 16 vCPUs (Intel Xeon), summing to 61 s.", "r²SCAN+rVV10 relaxation (6 atoms, 80 k-points, 2 steps): 10 s on 4 vCPUs (Intel Xeon).", "r²SCAN+rVV10 single point with band energies, 2 runs (6 atoms, 80 k-points): 12 s (bands at 11 k-points) and 20 s (bands at 121 k-points) on 4 vCPUs (Intel Xeon).", "Together these used 26 vCPU-minutes."]}}